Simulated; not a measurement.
{"formula": "CsMnCmSe3", "space_group": "Cmcm", "property": "band gap", "method": {"name": "HSE06, without phonons or spin–orbit coupling, but for the values that name the coupling", "program": "dft", "known_error": "We have no test on such magnets, and in our tests on four magnetic dioxides of actinides HSE06 missed the measured gap by 0.3 eV on average."}, "notes": ["Whether the gap is direct is judged in the zone of the magnetic cell, which is twice as large as the crystal's primitive cell and folds its bands.", "Excitations within a partly filled d shell can absorb light far below this gap.", "That is with the moments along c, and is only an estimate, since a magnet's band edges may be other states in the two methods.", "The remaining notes are on the crystal's structure and ground state.", "Nearly all the compounds of Cm from which the hull is built are copies of like elements' compounds, so a missing competing phase is likelier than usual.", "r²SCAN+rVV10 can choose the wrong magnetic order, or give one to a crystal that really has none."], "caution": "The crystal's structure or ground state is in some doubt; see the notes after the results.", "values": {"band_gap_eV": 2.92, "gap_type": "indirect, but nearly direct", "least_direct_gap_eV": 2.95, "band_gap_with_spin_orbit_eV": 2.86}, "structure": {"cell": {"a": 4.236, "b": 15.719, "c": 11.197}, "sites": [["Cs", "4c", 0, 0.2606, 0.25], ["Mn", "4c", 0, 0.5406, 0.25], ["Cm", "4a", 0, 0, 0], ["Se", "4c", 0, 0.9473, 0.25], ["Se", "8f", 0, 0.3788, 0.5589]], "relaxed_in": "r²SCAN+rVV10", "starting_structure": "a guess, made by putting other elements into another crystal's structure, with its cell estimated from like compounds, by learned potentials and a fit to DFT's volumes"}, "ground_state": {"method": "r²SCAN+rVV10", "program": "dft", "energy_above_hull_meV_per_atom": 0, "band_gap_eV": 2.04, "band_gap_with_spin_orbit_eV": 1.98, "magnetic_order": "antiferromagnetic", "kind_of_order_is_decided_in_this_method": false}, "notes_on_the_results": {"notes": ["The gap with spin–orbit coupling is HSE06's, less the 0.06 eV that the coupling takes from the gap in r²SCAN+rVV10 on this structure.", "The remaining notes are on the crystal's structure and ground state.", "The magnetic order is undecided, since the lowest states are too close to rank with confidence.", "In rougher runs, whose k-points may differ, another magnetic order lies only 1.0 meV per Mn or Cm atom above the one that is given, and has a gap in r²SCAN+rVV10 that is about 0.8 eV narrower.", "In its magnetic order, a distortion shifts atoms by up to 0.01 Å, which is averaged out in the structure that is given."]}, "run_times": {"this_property": ["HSE06 single point with band energies (24 atoms, 12 k-points, bands at 8 k-points, spin-polarised): 22 min on 32 vCPUs (Intel Xeon)."]}}